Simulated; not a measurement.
{"formula": "LuPtBi", "space_group": "F-43m", "property": "sound speeds, the Debye temperature, and rough estimates of the thermal conductivity", "method": {"name": "Christoffel's equation for sound, starting from the crystal as relaxed in BLYP", "program": "dft", "run_in": "BLYP", "by_quantity": ["Debye temperature, longitudinal speed of sound, transverse speed of sound: BLYP, from the elastic constants"], "in_general": "The elastic constants, from strained cells in the ground state's own method, give the speeds and the Debye temperature. Cahill's model gives the conductivity of a glass, and Slack's formula a rough one for the crystal, with no scattering calculated and the anharmonicity guessed from Poisson's ratio. In our test on 51 measured crystals, with r²SCAN's elastic constants, Slack's was typically off by a factor of 2.6, either way. The ground state's own program gives the stresses. Our own scripts fit the elastic constants to them, and apply the published formulas."}, "values": {"longitudinal_sound_speed_of_a_polycrystal_in_km/s": 3.2, "shear_sound_speed_of_a_polycrystal_in_km/s": 1.65, "Debye_mean_of_the_sound_speeds_in_km/s": 1.85, "highest_sound_speed_in_any_direction_in_km/s": 3.22, "lowest_sound_speed_in_any_direction_in_km/s": 1.61, "acoustic_impedance_of_a_polycrystal_in_MRayl": 39.1, "Debye_temperature_from_the_elastic_constants_in_K": 185, "least_lattice_thermal_conductivity_at_300_K_by_Cahill's_model_in_W/(m_K)": 0.4, "lattice_thermal_conductivity_at_300_K_by_Slack's_formula_in_W/(m_K)": null}, "structure": {"cell": {"a": 6.799}, "sites": [["Lu", "4a", 0, 0, 0], ["Pt", "4c", 0.25, 0.25, 0.25], ["Bi", "4b", 0.5, 0.5, 0.5]], "relaxed_in": "BLYP", "starting_structure": "a calculated one from the Materials Project"}, "notes_on_the_results": {"notes": ["Sound, from the elastic constants by the DFT code's BLYP: in a polycrystal 3.20 km/s lengthwise and 1.65 in shear, from a bulk modulus of 80.5 GPa, a shear modulus of 33.4 GPa and a density of 12.24 g/cm³. Its acoustic impedance is 39.1 MRayl.", "The three waves' speeds in km/s are 3.17, 1.68 and 1.68 along a. Over all directions they range from 1.61 to 3.22.", "Debye temperature: 185 K, from a mean speed of 1.85 km/s, which is over the single crystal's directions and weights the slowest waves most.", "Cahill's model gives 0.40 W/(m K) at 300 K for the conductivity that its lattice would have as a glass, which is roughly the least that it could have.", "In BLYP it is a metal, whose electrons carry and scatter heat, so Slack's estimate is left out."]}, "run_times": {"this_calculation": ["BLYP relaxation in a fixed cell for the elastic constants, 2 runs (3 atoms, 15×15×15 k-mesh, 4 steps): 30 to 37 s each on 16 vCPUs (AMD EPYC)."]}}